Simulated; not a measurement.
{"material": "monolayer α-In₂Se₃ (tetrahedral In down) on HfSiS", "family": "contacts to monolayer semiconductors", "design": {"channel": "tetra-down-In2Se3", "contact": "HfSiS", "face": null}, "system": "monolayer α-In₂Se₃ (tetrahedral In down) on HfSiS", "channel": "α-In₂Se₃ (tetrahedral In down)", "contact": "HfSiS", "contact_structure": "ZrSiS type", "contact_face": "(001)", "method": "One unstrained sheet on a slab of the contact, relaxed in r²SCAN+rVV10 by our DFT code, with 0.1 eV of Gaussian smearing, from a structure that the learned potential PET-MAD had chosen and relaxed. The free sheet's HSE06 band edges, with spin–orbit shifts from r²SCAN in VASP, are placed by the electrostatic potential at the sheet's innermost atoms. The values are the cells' weighted mean.", "check_against_measurements": {"summary": "Against published spectra of 18 monolayers on clean conductors (such as those of Bruix et al.), hole barriers were 0.20 eV off (root mean square, and 0.64 at worst), and the change from one channel to another 0.13 eV off, while three monolayer transistors' electron barriers (Xing et al. and Liu et al.) were 0.16 to 0.63 eV under the calculated ones. The change from one contact to another is much less sure: in those spectra it was 0.23 eV off, no better than predicting no change (0.20), and in devices, mostly of thicker flakes that were calculated as one sheet, it was 0.34 eV off against 0.42, a gain that rests on one laboratory's series, with only 5 of 14 large calculated changes measured at half their size or more. One more measured contact gave no result, as its relaxation didn't settle. A later comparison, with one spectrum each of MoSSe, WSSe, PtTe₂, phosphorene, arsenene and PbI₂ (such as that of Sakano et al.), was worse: their hole barriers were 0.38 eV off (0.73 for phosphorene), and a change of channel 0.41 eV, against 0.73 for predicting none. Beyond those, only the dichalcogenides of Mo and W, PtSe₂, InSe and GaSe were compared. The other properties, the metallic compounds and most of the other contacts weren't.", "properties": {"electron barrier": {"bar": "missed, with an error of 0.23 eV in a change of contact in spectra, against 0.20 for predicting no change, though it met the bar in devices and, over all the spectra, for a change of channel", "least_change_taken_as_resolved": "0.45 eV"}, "hole barrier": {"bar": "missed, with an error of 0.23 eV in a change of contact in spectra, against 0.20 for predicting no change, though it met the bar in devices and, over all the spectra, for a change of channel", "least_change_taken_as_resolved": "0.45 eV"}}, "failed": {"a barrier's change between two contacts, against spectra": "an error in a change of 0.23 eV, against a bar of 0.40 and 0.20 for predicting no change, though it beat that against devices"}}, "limits": "This is an ideal, clean and static contact to an undoped sheet, unlike a metal that is evaporated straight onto one. The free sheet's edges are moved rigidly, which leaves out the contact's screening of the gap and the mixing of their states. Barriers read from transistors can be far lower. Only pure Fe, Co and Ni have spin, and no charge density wave is looked for, though a contact's free top layer can relax into one. The sheet can shift one thin slab's work function by up to about 0.3 eV.", "notes": ["its edges are moved with the potential at its middle, so once carriers enter a band that lies on one side, the barriers can be off by about 0.3 eV"], "definitions": "The electron barrier is the sheet's conduction edge less the Fermi level, and the hole barrier the Fermi level less its valence edge. The spacing is between the two facing planes of atoms. The work of separation parts the two without letting either relax.", "free_sheet": {"structure": "α", "lattice_A": [4.028, 4.028], "ionisation_energy_eV": 5.498, "electron_affinity_eV": 3.96}, "values": {"electron_barrier_eV": 0.662, "hole_barrier_eV": 0.876, "work_function_of_slab_underside_eV": 4.711, "vacuum_level_change_on_adding_sheet_eV": 1.28, "rigid_work_of_separation_J_per_m2": 0.292, "spacing_between_outer_planes_A": 3.121}, "cells": [{"contact_thickness": "2 layers", "contact_strains": [0.0013, -0.0089], "area_A2": 98.35, "weight": 1, "values": {"electron_barrier_eV": 0.662, "hole_barrier_eV": 0.876, "work_function_of_slab_underside_eV": 4.711, "vacuum_level_change_on_adding_sheet_eV": 1.28, "rigid_work_of_separation_J_per_m2": 0.292, "spacing_between_outer_planes_A": 3.121}, "largest_force_eV_per_A": 0.004, "structure_from_learned_potential": {"cell_A": [[0.0, 6.976, 0.0], [-14.097, -3.488, 0.0], [0.0, 0.0, 38.175]], "symbols": ["Se", "In", "Se", "In", "Se", "Se", "In", "Se", "In", "Se", "Se", "In", "Se", "In", "Se", "Se", "In", "Se", "In", "Se", "Se", "In", "Se", "In", "Se", "Se", "In", "Se", "In", "Se", "Se", "In", "Se", "In", "Se", "S", "S", "S", "S", "S", "S", "S", "S", "Hf", "Hf", "Hf", "Hf", "Hf", "Hf", "Hf", "Hf", "Si", "Si", "Si", "Si", "Si", "Si", "Si", "Si", "Si", "Si", "Si", "Si", "Si", "Si", "Si", "Si", "Hf", "Hf", "Hf", "Hf", "Hf", "Hf", "Hf", "Hf", "S", "S", "S", "S", "S", "S", "S", "S", "S", "S", "S", "S", "S", "S", "S", "S", "Hf", "Hf", "Hf", "Hf", "Hf", "Hf", "Hf", "Hf", "Si", "Si", "Si", "Si", "Si", "Si", "Si", "Si", "Si", "Si", "Si", "Si", "Si", "Si", "Si", "Si", "Hf", "Hf", "Hf", "Hf", "Hf", "Hf", "Hf", "Hf", "S", "S", "S", "S", "S", "S", "S", "S"], "positions_A": [[-12.134, 5.243, 24.41], [-12.124, 7.553, 25.67], [-12.117, 7.597, 28.175], [-10.11, 6.435, 29.865], [-12.123, 5.274, 31.175], [-8.119, 5.241, 24.427], [-8.085, 7.558, 25.667], [-8.082, 7.6, 28.172], [-6.084, 6.439, 29.864], [-8.096, 5.274, 31.171], [-10.099, 8.727, 24.457], [-10.128, 11.057, 25.663], [-10.116, 11.095, 28.169], [-8.091, 9.928, 29.864], [-10.105, 8.763, 31.163], [-4.089, 5.239, 24.454], [-4.058, 7.567, 25.664], [-4.056, 7.606, 28.17], [-2.054, 6.443, 29.862], [-4.068, 5.275, 31.164], [-6.065, 8.729, 24.433], [-6.106, 11.049, 25.667], [-6.091, 11.089, 28.172], [-4.064, 9.924, 29.865], [-6.077, 8.762, 31.169], [-0.047, 5.237, 24.466], [-0.044, 7.572, 25.662], [-0.037, 7.609, 28.168], [1.977, 6.443, 29.862], [-0.038, 5.276, 31.16], [-2.048, 8.731, 24.411], [-2.069, 11.041, 25.671], [-2.058, 11.085, 28.175], [-0.038, 9.922, 29.865], [-2.05, 8.762, 31.174], [0.0, 0.002, 21.247], [-3.525, 0.002, 21.248], [-7.048, 0.0, 21.247], [-10.572, -0.001, 21.248], [0.0, 3.487, 21.248], [-3.525, 3.488, 21.249], [-7.049, 3.488, 21.247], [-10.572, 3.49, 21.247], [-1.761, 1.745, 20.268], [-5.286, 1.745, 20.265], [-8.809, 1.745, 20.261], [-12.334, 1.745, 20.26], [-1.762, 5.233, 20.261], [-5.286, 5.233, 20.263], [-8.81, -1.743, 20.265], [-12.334, -1.743, 20.268], [-1.765, 0.001, 18.138], [-5.289, 0.001, 18.138], [-8.813, 0.001, 18.138], [-12.338, 0.0, 18.138], [-1.765, 3.488, 18.138], [-5.289, 3.489, 18.138], [-8.813, 3.489, 18.138], [-12.338, 3.49, 18.138], [-0.002, 1.745, 18.14], [-3.526, 1.745, 18.14], [-7.05, 1.745, 18.14], [-10.575, 1.745, 18.14], [-0.002, 5.233, 18.141], [-3.526, 5.233, 18.141], [-7.051, -1.743, 18.14], [-10.575, -1.743, 18.14], [0.0, 0.0, 16.004], [-3.524, 0.0, 16.004], [-7.049, 0.0, 16.004], [-10.573, 0.0, 16.004], [0.0, 3.488, 16.004], [-3.524, 3.488, 16.004], [-7.049, 3.488, 16.004], [-10.573, 3.488, 16.004], [-1.762, 1.744, 15.101], [-5.286, 1.744, 15.101], [-8.811, 1.744, 15.101], [-12.335, 1.744, 15.101], [-1.762, 5.232, 15.101], [-5.286, 5.232, 15.101], [-8.811, -1.744, 15.101], [-12.335, -1.744, 15.101], [0.0, 0.0, 13.152], [-3.524, 0.0, 13.152], [-7.049, 0.0, 13.152], [-10.573, 0.0, 13.152], [0.0, 3.488, 13.152], [-3.524, 3.488, 13.152], [-7.049, 3.488, 13.152], [-10.573, 3.488, 13.152], [-1.762, 1.744, 12.251], [-5.286, 1.744, 12.251], [-8.811, 1.744, 12.251], [-12.335, 1.744, 12.251], [-1.762, 5.232, 12.251], [-5.286, 5.232, 12.251], [-8.811, -1.744, 12.251], [-12.335, -1.744, 12.251], [-1.762, 0.0, 10.113], [-5.286, 0.0, 10.113], [-8.811, 0.0, 10.113], [-12.335, 0.0, 10.113], [-1.762, 3.488, 10.113], [-5.286, 3.488, 10.113], [-8.811, 3.488, 10.113], [-12.335, 3.488, 10.113], [0.0, 1.744, 10.113], [-3.524, 1.744, 10.113], [-7.049, 1.744, 10.113], [-10.573, 1.744, 10.113], [0.0, 5.232, 10.113], [-3.524, 5.232, 10.113], [-7.049, -1.744, 10.113], [-10.573, -1.744, 10.113], [0.0, 0.0, 7.988], [-3.524, 0.0, 7.988], [-7.049, 0.0, 7.988], [-10.573, 0.0, 7.988], [0.0, 3.488, 7.988], [-3.524, 3.488, 7.988], [-7.049, 3.488, 7.988], [-10.573, 3.488, 7.988], [-1.762, 1.744, 7.0], [-5.286, 1.744, 7.0], [-8.811, 1.744, 7.0], [-12.335, 1.744, 7.0], [-1.762, 5.232, 7.0], [-5.286, 5.232, 7.0], [-8.811, -1.744, 7.0], [-12.335, -1.744, 7.0]]}, "structure_after_dft": {"cell_A": [[0.0, 6.976, 0.0], [-14.097, -3.488, 0.0], [0.0, 0.0, 38.175]], "symbols": ["Se", "In", "Se", "In", "Se", "Se", "In", "Se", "In", "Se", "Se", "In", "Se", "In", "Se", "Se", "In", "Se", "In", "Se", "Se", "In", "Se", "In", "Se", "Se", "In", "Se", "In", "Se", "Se", "In", "Se", "In", "Se", "S", "S", "S", "S", "S", "S", "S", "S", "Hf", "Hf", "Hf", "Hf", "Hf", "Hf", "Hf", "Hf", "Si", "Si", "Si", "Si", "Si", "Si", "Si", "Si", "Si", "Si", "Si", "Si", "Si", "Si", "Si", "Si", "Hf", "Hf", "Hf", "Hf", "Hf", "Hf", "Hf", "Hf", "S", "S", "S", "S", "S", "S", "S", "S", "S", "S", "S", "S", "S", "S", "S", "S", "Hf", "Hf", "Hf", "Hf", "Hf", "Hf", "Hf", "Hf", "Si", "Si", "Si", "Si", "Si", "Si", "Si", "Si", "Si", "Si", "Si", "Si", "Si", "Si", "Si", "Si", "Hf", "Hf", "Hf", "Hf", "Hf", "Hf", "Hf", "Hf", "S", "S", "S", "S", "S", "S", "S", "S"], "positions_A": [[-12.13, 5.237, 24.357], [-12.115, 7.549, 25.624], [-12.119, 7.576, 28.131], [-10.111, 6.419, 29.814], [-12.124, 5.258, 31.13], [-8.115, 5.238, 24.376], [-8.077, 7.556, 25.624], [-8.085, 7.579, 28.131], [-6.084, 6.422, 29.813], [-8.098, 5.258, 31.127], [-10.092, 8.727, 24.406], [-10.121, 11.056, 25.622], [-10.115, 11.073, 28.13], [-8.091, 9.911, 29.813], [-10.107, 8.747, 31.12], [-4.085, 5.238, 24.402], [-4.052, 7.566, 25.622], [-4.059, 7.584, 28.13], [-2.055, 6.425, 29.811], [-4.069, 5.259, 31.121], [-6.059, 8.726, 24.38], [-6.098, 11.046, 25.624], [-6.09, 11.068, 28.131], [-4.064, 9.908, 29.814], [-6.078, 8.746, 31.126], [-0.04, 5.239, 24.415], [-0.037, 7.572, 25.62], [-0.038, 7.587, 28.129], [1.976, 6.426, 29.811], [-0.039, 5.259, 31.117], [-2.042, 8.726, 24.358], [-2.062, 11.038, 25.624], [-2.058, 11.064, 28.131], [-0.039, 9.906, 29.813], [-2.051, 8.746, 31.13], [-0.0, 0.005, 21.263], [-3.524, 0.003, 21.264], [-7.049, 0.001, 21.264], [-10.573, -0.001, 21.265], [-0.0, 3.486, 21.265], [-3.524, 3.487, 21.264], [-7.049, 3.49, 21.264], [-10.573, 3.492, 21.263], [-1.761, 1.745, 20.275], [-5.284, 1.745, 20.274], [-8.809, 1.744, 20.271], [-12.335, 1.744, 20.269], [-1.763, 5.233, 20.27], [-5.289, 5.233, 20.272], [-8.813, -1.744, 20.274], [-12.336, -1.744, 20.276], [-1.762, 0.001, 18.143], [-5.287, 0.001, 18.143], [-8.811, -0.0, 18.143], [-12.335, -0.0, 18.143], [-1.762, 3.488, 18.143], [-5.287, 3.488, 18.143], [-8.811, 3.489, 18.143], [-12.335, 3.489, 18.143], [-0.0, 1.744, 18.148], [-3.524, 1.744, 18.147], [-7.049, 1.744, 18.147], [-10.573, 1.744, 18.147], [-0.0, 5.233, 18.146], [-3.524, 5.233, 18.147], [-7.049, -1.744, 18.147], [-10.573, -1.744, 18.147], [0.0, 0.0, 15.991], [-3.524, 0.0, 15.991], [-7.049, 0.0, 15.991], [-10.573, 0.0, 15.991], [0.0, 3.488, 15.991], [-3.524, 3.488, 15.991], [-7.049, 3.488, 15.991], [-10.573, 3.488, 15.991], [-1.762, 1.744, 15.104], [-5.286, 1.744, 15.104], [-8.811, 1.744, 15.104], [-12.335, 1.744, 15.104], [-1.762, 5.232, 15.104], [-5.286, 5.232, 15.104], [-8.811, -1.744, 15.104], [-12.335, -1.744, 15.104], [0.0, 0.0, 13.175], [-3.524, 0.0, 13.175], [-7.049, 0.0, 13.175], [-10.573, 0.0, 13.175], [0.0, 3.488, 13.175], [-3.524, 3.488, 13.175], [-7.049, 3.488, 13.175], [-10.573, 3.488, 13.175], [-1.762, 1.744, 12.289], [-5.286, 1.744, 12.289], [-8.811, 1.744, 12.289], [-12.335, 1.744, 12.289], [-1.762, 5.232, 12.289], [-5.286, 5.232, 12.289], [-8.811, -1.744, 12.289], [-12.335, -1.744, 12.289], [-1.762, 0.0, 10.134], [-5.286, 0.0, 10.134], [-8.811, 0.0, 10.134], [-12.335, 0.0, 10.134], [-1.762, 3.488, 10.134], [-5.286, 3.488, 10.134], [-8.811, 3.488, 10.134], [-12.335, 3.488, 10.134], [0.0, 1.744, 10.134], [-3.524, 1.744, 10.134], [-7.049, 1.744, 10.134], [-10.573, 1.744, 10.134], [0.0, 5.232, 10.134], [-3.524, 5.232, 10.134], [-7.049, -1.744, 10.134], [-10.573, -1.744, 10.134], [0.0, 0.0, 8.007], [-3.524, 0.0, 8.007], [-7.049, 0.0, 8.007], [-10.573, 0.0, 8.007], [0.0, 3.488, 8.007], [-3.524, 3.488, 8.007], [-7.049, 3.488, 8.007], [-10.573, 3.488, 8.007], [-1.762, 1.744, 7.005], [-5.286, 1.744, 7.005], [-8.811, 1.744, 7.005], [-12.335, 1.744, 7.005], [-1.762, 5.232, 7.005], [-5.286, 5.232, 7.005], [-8.811, -1.744, 7.005], [-12.335, -1.744, 7.005]]}}], "notes_on_the_results": {"notes": ["the sheet is polar, so its ionisation energy and affinity are those of the side that faces the contact; on the free sheet's far side the vacuum level differs from that side's by +1.36 eV, in r²SCAN"]}, "run_times": ["starting structure from the learned potential PET-MAD (131 atoms): 52 s on 16 vCPUs (AMD EPYC).", "r²SCAN+rVV10 relaxation in our DFT code (131 atoms): 948 s on 60 vCPUs (AMD EPYC).", "r²SCAN+rVV10 single point in our DFT code (131 atoms): 665 s on 60 vCPUs (Intel Xeon).", "r²SCAN+rVV10 single points on the whole and its two parts in our DFT code (131 atoms): 360 s on 60 vCPUs (AMD EPYC)."]}